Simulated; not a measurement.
{"formula": "BaAg2SiTe2Se2", "space_group": "C2", "property": "Bader charges", "method": {"name": "r²SCAN+rVV10, with Bader's analysis of the density", "program": "our DFT code", "known_error": "In our tests on over 100 crystals, our DFT code's and VASP's mean charges of an element differed by 0.01 e in the median, and by about 0.3 e at most, in perchlorates, where our DFT code's match a calculation with all the electrons."}, "notes": ["A Bader charge is not an oxidation state: in a salt it's usually smaller, and in an alloy it also counts how the atoms share the space.", "Our own script averages the atoms' charges, and gives any maximum of the density on a bond between two like atoms of a non-metal or metalloid to those atoms.", "The values leave out spin–orbit coupling.", "The remaining notes are on the crystal's structure and ground state.", "r²SCAN+rVV10 puts Cu's and Ag's filled d levels too high, so such a compound's gap is typically 0.6 to 1.1 eV too narrow, and can close."], "values": {"mean_charges_e": {"Ag": 0.22, "Ba": 1.46, "Si": 1.6, "Te": -0.68, "Se": -1.07}, "mean_basin_volumes_Å3": {"Ag": 23.0, "Ba": 28.0, "Si": 11.6, "Te": 38.6, "Se": 33.3}}, "structure": {"cell": {"a": 11.066, "b": 7.458, "c": 7.248, "beta": 129.98}, "sites": [["Ag", "4c", 0.1793, 0, 0.1977], ["Ba", "2a", 0, 0.4859, 0], ["Si", "2b", 0, 0.0245, 0.5], ["Te", "4c", 0.1539, 0.8118, 0.8509], ["Se", "4c", 0.1618, 0.195, 0.4782]], "relaxed_in": "r²SCAN+rVV10", "starting_structure": "a calculated one from the Open Quantum Materials Database"}, "ground_state": {"method": "r²SCAN+rVV10", "program": "our DFT code", "energy_above_hull_meV_per_atom": 47, "magnetic_order": "none"}, "run_times": {"this_property": ["Our DFT code, r²SCAN+rVV10 single point with Bader charges (8 atoms, 180 k-points): 42 s on 4 vCPUs (AMD EPYC)."]}}